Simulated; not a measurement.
{"formula": "K2Hg2Bi", "space_group": "Immm", "property": "orbital make-up of the electronic states", "method": {"name": "r²SCAN+rVV10, with Löwdin's projections of the states", "program": "our DFT code", "known_error": "In our tests on 61 crystals, our DFT code and VASP agreed within 0.05 eV on a centre and 1 point on a share nine times in ten, but another choice of orbitals often changes a share by 10 to 60% of itself, and typically moves a centre by 0.1 eV, or by 0.3 for an early metal's d and 0.7 for a metal's p."}, "notes": ["Our DFT code projects the states on free atoms' orbitals, made orthogonal by Löwdin's method, and our own script averages over energy, so counts and shares are approximate.", "A shell's centre is the mean energy of the middle 80% of its filled states, over all its element's atoms, and its marks are the means around their 10% and 90% points. Its count includes its share of the bonds, so a formally empty shell has one too.", "Energies are from the Fermi level, and states are counted down to −17 eV. A shell may have gaps between its marks, so its centre is a mean and needn't be a level. Weight in a distant band can pull a mark far out, and the centre too.", "Densities of states are of both spins, and are converged to about 5%, except beside narrow peaks and in dips. Those at the Fermi level are averaged over about 0.1 eV, so beside a steep edge they take in its tail.", "The empty d shell of K isn't projected on, though those of Ca, Sr and Ba are. So the other atoms' figures take in part of that weight, and can read up to about a fifth higher than they would beside one of those three.", "These states are calculated without spin–orbit coupling, which would split Bi 6p and Hg 5d."], "caution": "Some of these results are doubtful; see the notes after them.", "structure": {"cell": {"a": 5.103, "b": 6.783, "c": 9.646}, "sites": [["K", "4i", 0, 0, 0.2999], ["Hg", "4g", 0, 0.2757, 0], ["Bi", "2b", 0, 0.5, 0.5]], "relaxed_in": "r²SCAN+rVV10", "starting_structure": "a calculated one from the Alexandria database"}, "values": {"filled_shells": {"K 3p": {"electrons_per_atom": 6.0, "centre_eV": -15.39, "lower_mark_eV": -15.5, "upper_mark_eV": -15.3}, "Hg 5d": {"electrons_per_atom": 10.0, "centre_eV": -7.56, "lower_mark_eV": -7.9, "upper_mark_eV": -7.2}, "Bi 6s": {"electrons_per_atom": 1.9, "centre_eV": -10.77, "lower_mark_eV": -11.0, "upper_mark_eV": -7.2}, "Bi 6p": {"electrons_per_atom": 4.4, "centre_eV": -1.85, "lower_mark_eV": -5.1, "upper_mark_eV": -0.7}}, "states_at_the_fermi_level_per_eV_per_atom": 0.27, "mean_states_per_eV_per_atom_in_ranges_from_the_fermi_level": {"−1.5 to 0 eV": 0.4, "−0.3 to 0 eV": 0.31, "0 to 0.3 eV": 0.24, "0 to 1.5 eV": 0.4}, "shares_at_the_fermi_level_percent": {"Bi 6p": 51, "Hg 5d": 1, "Bi 6s": 1, "the rest": 47}, "states_at_the_fermi_level_per_eV_per_atom_of_its_element": {"Hg 5d": 0.01, "Bi 6s": 0.017, "Bi 6p": 0.68}}, "ground_state": {"method": "r²SCAN+rVV10", "program": "our DFT code", "energy_above_hull_meV_per_atom": 13, "magnetic_order": "none"}, "notes_on_the_results": {"notes": ["Within 1.5 eV of the Fermi level the density of states, per eV and atom and averaged over about 0.1 eV, is highest (0.92) at −1.20 eV. It stays above half of that from −1.88 to −1.02 eV, which reaches beyond those 1.5 eV. Within 1.5 eV of the Fermi level it is lowest (0.13) at −0.50 eV.", "The rest of the states lies in shells that aren't named, such as most elements' outer s, or in no orbital, as between the atoms. At the Fermi level it is so large that the named shells are a poor description. Most metals' empty p shells aren't projected on, so their neighbours' counts and shares take in part of that weight.", "The remaining notes are on the crystal's structure and ground state.", "Spin–orbit coupling takes the ground state's density of states at the Fermi level from 0.27 to 0.38 per eV per atom."]}, "run_times": {"this_property": ["Our DFT code, r²SCAN+rVV10 single point with density of states (5 atoms, 9×9×9 k-mesh, 16×16×16 k-mesh for the density of states): 15 s on 16 vCPUs (AMD EPYC)."]}}